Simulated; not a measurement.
{"formula": "YRhGe3", "space_group": "Pmn2_1", "property": "plasma frequency and Fermi velocity", "method": {"name": "r²SCAN", "program": "The DFT code and BoltzTraP2 26.3.1", "known_error": "In our tests on 28 metals, its plasma frequencies missed the measured ones by 13% in the median and were mostly too high, most of all in the magnets Fe and FeSn, at 1.7 and 2.6 times the measured."}, "notes": ["BoltzTraP2 interpolated the bands from 1224 irreducible k-points. The sums over the Fermi surface are at 300 K, without spin–orbit coupling. The plasma frequency is Drude's, unscreened. All electrons are taken to have one mean free path λ, which isn't calculated. Correlations that make electrons heavier are left out."], "caution": "The crystal's structure or ground state is in some doubt; see the notes after the results.", "structure": {"cell": {"a": 5.956, "b": 5.615, "c": 5.766}, "sites": [["Y", "2a", 0, 0.1445, 0], ["Rh", "2a", 0, 0.6159, 0.2635], ["Ge", "2a", 0, 0.9109, 0.5569], ["Ge", "4b", 0.2324, 0.3174, 0.4593]], "relaxed_in": "r²SCAN", "starting_structure": "a calculated one from the Alexandria database"}, "values": {"plasma_frequency_eV": 2.25, "rms_fermi_velocity_1e5_m_per_s": 3.78, "resistivity_times_mean_free_path_1e-16_ohm_m2": 41.2, "lowest_plasma_frequency_eV": 1.72, "highest_plasma_frequency_eV": 2.98, "resistivity_times_mean_free_path_along_best_axis_1e-16_ohm_m2": 25.4, "resistivity_times_mean_free_path_along_worst_axis_1e-16_ohm_m2": 61.6}, "ground_state": {"method": "r²SCAN", "program": "dft", "energy_above_hull_meV_per_atom": 99, "magnetic_order": "none"}, "notes_on_the_results": {"notes": ["The plasma frequency is 2.98 eV along a, 1.81 along b and 1.72 along c, with a root mean square of 2.25. On their own k-mesh, these sums have 0.26 states per eV and atom at the Fermi level.", "The resistivity times λ is 25.4 × 10⁻¹⁶ Ω m² along a, 57.9 along b and 61.6 along c, with a harmonic mean of 41.2.", "The remaining notes are on the crystal's structure and ground state.", "Another structure of this formula, one built by analogy with a form of CeRhGe₃, in space group I4mm, lies 34 meV per atom below the crystal."]}, "run_times": {"this_property": ["r²SCAN single point with band energies, 7 runs (10 atoms, 250 k-points): from 21 s (bands at 189 k-points) to 45 s (bands at 468 k-points) on 16 vCPUs, summing to 3.5 min.", "BoltzTraP2, band interpolation and Boltzmann transport, 4 runs (10 atoms, 6 bands): from 2 s (80 irreducible k-points) to 6 s (1,224 irreducible k-points) on 4 vCPUs (AMD EPYC), summing to 13 s.", "Together these used 58 vCPU-minutes."]}}